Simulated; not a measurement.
{"formula": "Ni3Nb(PO4)4", "space_group": "Pm", "property": "orbital make-up of the electronic states", "method": {"name": "r²SCAN+U (U = 2.4 eV on Ni), with Löwdin's projections of the states", "program": "our DFT code", "known_error": "In our tests on eleven compounds of Cr to Ni, VASP's U, which acts on other orbitals than our DFT code's, gave the d states 1 to 9 points more of the valence edge, in one made the lowest empty state another band's, and moved the d states' centre up by up to 0.4 eV and the anion's p down by up to 0.6 in the five where those were compared, while another choice of orbitals often changes a share by 10 to 60% of itself."}, "notes": ["Our DFT code projects the states on free atoms' orbitals, made orthogonal by Löwdin's method, and our own script averages over energy, so counts and shares are approximate.", "A shell's centre is the mean energy of the middle 80% of its filled states, over all its element's atoms, and its marks are the means around their 10% and 90% points. Its count includes its share of the bonds, so a formally empty shell has one too.", "What a shell has below the lowest energy that is counted, as in the 2s bands of N, O and F, is left out, so its count can be short.", "Energies are from the Fermi level, and states are counted down to −12 eV. A shell may have gaps between its marks, so its centre is a mean and needn't be a level. Weight in a distant band can pull a mark far out, and the centre too.", "The U lowers the filled states of the shell that it acts on and raises the empty ones, so these figures depend on its size.", "Densities of states are of both spins, and are converged to about 5%, except beside narrow peaks and in dips. Those at the Fermi level are averaged over about 0.1 eV, so beside a steep edge they take in its tail.", "The rest of the states lies in shells that aren't named, such as most elements' outer s, or in no orbital, as between the atoms. Most metals' empty p shells aren't projected on, so their neighbours' counts and shares take in part of that weight.", "The remaining notes are on the crystal's structure and ground state.", "r²SCAN+U can choose the wrong magnetic order, or give one to a crystal that really has none."], "caution": "The crystal's structure or ground state is in some doubt; see the notes after the results.", "structure": {"cell": {"a": 4.826, "b": 5.787, "c": 9.839, "beta": 91.24}, "sites": [["Ni", "1a", 0, 0, 0], ["Ni", "1a", 0.3898, 0, 0.4896], ["Ni", "1b", 0.5045, 0.5, 0.0378], ["Nb", "1b", 0.9012, 0.5, 0.5445], ["P", "1a", 0.563, 0, 0.1739], ["P", "1a", 0.8659, 0, 0.6822], ["P", "1b", 0.0481, 0.5, 0.8724], ["P", "1b", 0.3146, 0.5, 0.3519], ["O", "1a", 0.1698, 0, 0.6545], ["O", "1a", 0.2474, 0, 0.1562], ["O", "1a", 0.6142, 0, 0.3279], ["O", "1a", 0.7816, 0, 0.8265], ["O", "1b", 0.1034, 0.5, 0.7107], ["O", "1b", 0.2713, 0.5, 0.2043], ["O", "1b", 0.6199, 0.5, 0.3999], ["O", "1b", 0.7397, 0.5, 0.8774], ["O", "2c", 0.1668, 0.2985, 0.4315], ["O", "2c", 0.2029, 0.2915, 0.9346], ["O", "2c", 0.708, 0.2075, 0.1041], ["O", "2c", 0.7186, 0.2085, 0.6002]], "relaxed_in": "r²SCAN+U (U = 2.4 eV on Ni)", "starting_structure": "a calculated one from the Alexandria database"}, "values": {"filled_shells": {"Ni 3d": {"electrons_per_atom": 8.1, "centre_eV": -3.02, "lower_mark_eV": -5.6, "upper_mark_eV": -1.1}, "Nb 4d": {"electrons_per_atom": 2.5, "centre_eV": -5.81, "lower_mark_eV": -9.1, "upper_mark_eV": -2.7}, "P 3p": {"electrons_per_atom": 1.0, "centre_eV": -5.83, "lower_mark_eV": -7.8, "upper_mark_eV": -2.5}, "O 2p": {"electrons_per_atom": 5.0, "centre_eV": -3.84, "lower_mark_eV": -7.4, "upper_mark_eV": -1.1}}, "states_at_the_fermi_level_per_eV_per_atom": 0.093, "mean_states_per_eV_per_atom_in_ranges_from_the_fermi_level": {"−1.5 to 0 eV": 0.47, "−0.3 to 0 eV": 0.18, "0 to 0.3 eV": 0.14, "0 to 1.5 eV": 0.028}, "shares_at_the_fermi_level_percent": {"O 2p": 78, "Ni 3d": 19, "P 3p": 1, "the rest": 3}, "states_at_the_fermi_level_per_eV_per_atom_of_its_element": {"Ni 3d": 0.14, "Nb 4d": 0.007, "P 3p": 0.004, "O 2p": 0.11}}, "ground_state": {"method": "r²SCAN+U", "program": "our DFT code", "energy_above_hull_meV_per_atom": 102, "magnetic_order": "ferromagnetic", "kind_of_order_is_decided_in_this_method": false}, "notes_on_the_results": {"notes": ["Within 1.5 eV of the Fermi level the density of states, per eV and atom and averaged over about 0.1 eV, is highest (0.76) at −1.35 eV. Within 1.5 eV of the Fermi level it is lowest (0.000) at +1.20 eV.", "The remaining notes are on the crystal's structure and ground state.", "The magnetic order is undecided, since the lowest states are too close to rank with confidence.", "The electrons with a U may settle in several states, and this is the lowest that a search found in this cell.", "The ground state's Fermi level lies about 0.3 eV below a gap of about 1.8 eV, with 1 hole between them for every 24 atoms. A functional without exact exchange, or a high symmetry, can spread out a carrier that the real crystal traps.", "The crystal comes out as a metal with its U, which suits insulators: a U favours moments, and an order of charges or orbitals that would open a gap can be missed."]}, "run_times": {"this_property": ["Our DFT code, r²SCAN+U single point with density of states (24 atoms, 192 k-points, 1,176-point k-mesh for the density of states, spin-polarised): 7.6 min on 16 vCPUs (AMD EPYC)."]}}